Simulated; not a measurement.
{"formula": "Fr2ReI6", "space_group": "Fm-3m", "property": "band gap", "method": {"name": "HSE06, without phonons or spin–orbit coupling", "program": "dft", "known_error": "In our one test on a magnet of a 4d or 5d metal HSE06's gap was about 2 eV wider than the measured one, and in 44 magnetic insulators of 3d metals it missed by 0.7 eV on average."}, "notes": ["Whether the gap is direct is judged in the zone of the magnetic cell, which is twice as large as the crystal's primitive cell and folds its bands.", "Spin–orbit coupling, which is left out, may change this gap.", "The remaining notes are on the crystal's structure and ground state.", "Nearly all the compounds of Fr from which the hull is built are copies of like elements' compounds, so a missing competing phase is likelier than usual.", "The magnetic orders were compared without spin–orbit coupling, which is strong on Re, and can change which is lowest.", "r²SCAN+rVV10 can choose the wrong magnetic order, or give one to a crystal that really has none."], "caution": "The crystal's structure or ground state is in some doubt; see the notes after the results.", "structure": {"cell": {"a": 11.486}, "sites": [["Fr", "8c", 0.25, 0.25, 0.25], ["Re", "4a", 0, 0, 0], ["I", "24e", 0.2385, 0, 0]], "relaxed_in": "r²SCAN+rVV10", "starting_structure": "a guess, made by putting other elements into another crystal's structure, with its cell estimated from like compounds, by learned potentials and a fit to DFT's volumes"}, "values": {"band_gap_eV": 2.11, "gap_type": "direct", "least_direct_gap_eV": 2.11, "band_gap_with_spin_orbit_eV": null}, "ground_state": {"method": "r²SCAN+rVV10", "program": "dft", "energy_above_hull_meV_per_atom": 0, "band_gap_eV": 1.45, "band_gap_with_spin_orbit_eV": 1.29, "magnetic_order": "antiferromagnetic"}, "notes_on_the_results": {"notes": ["HSE06 with spin–orbit coupling isn't set up here for magnets. The change that the coupling makes in r²SCAN+rVV10 would leave a gap of 1.96 eV, but what it does to this partly filled shell there needn't hold in HSE06.", "The remaining notes are on the crystal's structure and ground state.", "The ground state's band edges weren't searched for again with spin–orbit coupling, so its gap with that may be too wide."]}, "run_times": {"this_property": ["HSE06 single point with band energies (18 atoms, 4 k-points, bands at 2 k-points, spin-polarised): 21 s on 32 vCPUs (Intel Xeon)."]}}